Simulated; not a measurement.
{"formula": "GaP", "space_group": "F-43m", "property": "the optical frequencies, with the atoms that move in each", "method": {"name": "lattice dynamics at Γ, starting from the crystal as relaxed in PBE+D3", "program": "our DFT code", "run_in": "PBE+D3", "as_run": ["Our DFT code calculated the vibrations at Γ by perturbation theory in PBE+D3, for the relaxed crystal."], "in_general": "The harmonic frequencies at the zone centre of the primitive cell are calculated in the ground state's own method and magnetic order, for a metal or an insulator. They leave out the longitudinal shift, anharmonicity and the rest of the zone, so they can't show that a crystal is stable. Against 15 or more crystals' measurements, r²SCAN's and HSE06's highest frequency was typically 2 or 3% off, more if soft. Our DFT code gives the force constants, or VASP the forces on displaced atoms, from which our own scripts take them. The scripts impose the crystal's symmetry and the acoustic sum rule, and find the modes."}, "notes": ["Our DFT code calculated the vibrations at Γ by perturbation theory in PBE+D3, for the relaxed crystal."], "structure": {"cell": {"a": 5.446}, "sites": [["Ga", "4a", 0, 0, 0], ["P", "4c", 0.25, 0.25, 0.25]], "relaxed_in": "PBE+D3", "starting_structure": "a measured one from the Crystallography Open Database"}, "values": {"lowest_optical_vibration_at_Γ_in_cm⁻¹": 359, "highest_vibration_at_Γ_without_the_longitudinal_shift_in_cm⁻¹": 359}, "notes_on_the_results": {"notes": ["Optical vibrations at Γ in cm⁻¹: 359 (×3). Its kinetic energy is 69% P and 31% Ga. In a polar crystal these are the transverse frequencies.", "Each element's frequency in cm⁻¹, if one of its atoms moved in every primitive cell, all in step, with the other atoms held, as a root mean square over sites and directions: Ga 199 and P 298. That leaves out the forces between an atom and its own copies, the nearest 3.9 Å away, so an atom that moved alone could be far faster. The root mean square of all the frequencies at Γ, with the three acoustic ones as zero, is 254 cm⁻¹."]}, "run_times": {"this_calculation": ["Our DFT code, PBE+D3 DFPT Γ-point phonons with their ground state (2 atoms, 7×7×7 k-mesh): 3 s on 4 vCPUs (Intel Xeon)."]}}